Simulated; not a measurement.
{"material": "AuCu₃ on InAlAs₂(001)", "family": "metallic compounds on III–V and II–VI semiconductors", "design": {"semiconductor": "InAlAs2", "face": "(001)", "contact": "AuCu3"}, "name": "AuCu₃ on InAlAs₂(001)", "semiconductor": "InAlAs2", "semiconductor_face": "(001)", "contact": "AuCu3", "contact_structure": "relaxed from COD 9013496", "contact_space_group": "Pm-3m", "spin": "none, so any magnetic order is left out", "terminating_element": null, "segregated_element": null, "method": "Periodic cells of alternating semiconductor and contact, each with two interfaces and its own orientation of the contact, which takes the strain. The learned potential PET-MAD chose each cell's endings and arrangement. Our DFT code then relaxed all but the semiconductor's middle in r²SCAN (PAW, 480 eV). A barrier joins r²SCAN's Fermi level to the bulk's HSE06 band edges through the electrostatic potential in that middle, with spin–orbit coupling in the valence edge. It and the interface energy are means of the cell's two interfaces. The interface energy is against the bulk semiconductor and the strained contact, whose strain energy is the learned potential's, at the chemical potentials given, which are in the middle of any range that is left free, and against the pure element for any added atoms. That with no reservoir has each cell at the potentials that favour it least, of those that the two crystals allow with the difference between the two mixed elements held as given. A relaxation has settled once its forces are under 0.12 eV/Å and the next step promises under 0.03 eV, or once they are under 0.35 eV/Å and two steps have gained under 0.03 eV.", "check_against_measurements": {"summary": "This method failed its comparison with measurements on such contacts. Against 47 published barriers of cleanly laid contacts on III–V crystals, nearly all pure metals and two on an antimony-covered face, it was 0.30 eV off (root mean square), and 0.19 eV too low on average. The difference between two contacts on one crystal was 0.22 eV off, which is worse than the 0.17 eV of predicting none, though the difference between two semiconductors under one metal did beat that. These compounds, the ordered alloys and interface energies are unchecked. So these values are this method's, and aren't known to be a real contact's.", "properties": {}}, "notes": ["with one cell, the barrier is that of the arrangement found, and another search could give a different one", "arsenic's chemical potential is against its layers as r²SCAN relaxed them, which lie much further apart than in grey arsenic", "every interface is clean and at 0 K; the search lets the outer 3 to 4 Å of each crystal mix, which for a reactive metal can take up most or all of the contact, as that may be only 11 Å thick", "the search is short and can miss the lowest arrangement, and the barriers have no image lowering or band bending", "the k-mesh is shifted to leave out the zone's centre, so states at a band's very edge aren't sampled; a negative barrier means that the Fermi level lies in the band, and its size is rough", "VASP supplied the band edges' small steps from the k-mesh to the true extrema, and the spin–orbit shift", "the two mixed elements' chemical potentials differ as the energies of formation of InAs and AlAs do, or as nearly as the contact allows", "InAlAs₂ is an ordered crystal, which stands for the alloy with equal parts"], "caution": "Some of these results are doubtful; see the notes after them.", "electron_barrier_eV": 0.77, "hole_barrier_eV": 0.59, "hse06_band_gap_eV": 1.36, "interface_energy_J_per_m2": 0.8, "interface_energy_with_no_reservoir_J_per_m2": 1.06, "values_are": "means over the cells", "cells_without_a_result": 0, "barrier_standard_error_eV": 0.14, "barrier_standard_error_is": "from the 0.14 eV by which such a contact's cells usually scatter", "chemical_potentials_against_the_elements_eV": {"In": -0.37, "Al": -0.85, "As": -0.37, "Au": -0.08, "Cu": -0.03}, "cells": [{"contact_face": "(100)", "contact_strains_percent": [-0.5, -0.5], "area_angstrom2": 69.1, "formula": "Al16As32Au20Cu49In21", "electron_barrier_eV": 0.77, "hole_barrier_eV": 0.59, "interface_energy_J_per_m2": 0.8, "k_mesh": [4, 4, 1], "largest_force_eV_per_angstrom": 0.049, "relaxation_settled": true, "thickest_mixed_layer_angstrom": 0.0, "contact_atoms": 69, "contact_atoms_over_3.6_angstrom_from_the_semiconductors": 46, "structure_from_the_learned_potential": {"lattice_angstrom": [[8.311, 0.0, 0.0], [0.0, 8.311, 0.0], [-1.286, 0.459, 39.477]], "species": ["Cu", "Cu", "Cu", "Cu", "Cu", "Cu", "Cu", "Cu", "Cu", "Cu", "Cu", "Cu", "Cu", "Au", "Au", "Cu", "Au", "Au", "Au", "In", "In", "In", "In", "In", "As", "As", "As", "As", "Al", "Al", "Al", "Al", "As", "As", "As", "As", "In", "In", "In", "In", "As", "As", "As", "As", "Al", "Al", "Al", "Al", "As", "As", "As", "As", "In", "In", "In", "In", "As", "As", "As", "As", "Al", "Al", "Al", "Al", "As", "As", "As", "As", "In", "In", "In", "In", "As", "As", "As", "As", "Al", "Al", "Al", "Al", "As", "As", "As", "As", "In", "In", "In", "In", "Au", "Au", "Au", "Cu", "Au", "Au", "Cu", "Cu", "Cu", "Cu", "Cu", "Cu", "Cu", "Cu", "Cu", "Cu", "Cu", "Cu", "Cu", "Cu", "Cu", "Au", "Cu", "Au", "Cu", "Au", "Cu", "Au", "Cu", "Au", "Cu", "Cu", "Cu", "Cu", "Cu", "Cu", "Cu", "Cu", "Cu", "Cu", "Cu", "Au", "Cu", "Au", "Cu", "Au", "Cu", "Au", "Cu", "Au"], "cartesian_positions_angstrom": [[6.29, 0.073, -14.434], [2.109, 4.197, -14.449], [3.756, 0.855, -14.412], [4.61, 3.431, -14.408], [0.476, 7.568, -14.397], [7.126, 2.63, -14.399], [1.26, 1.686, -14.405], [7.915, 5.028, -14.382], [2.961, 6.728, -14.388], [5.432, 5.847, -14.36], [2.925, 2.496, -12.722], [1.287, 5.848, -12.728], [7.898, 0.957, -12.635], [5.444, 1.793, -12.562], [7.182, 6.763, -12.477], [6.3, 4.258, -12.442], [3.71, 4.946, -12.413], [0.502, 3.398, -12.416], [1.984, 0.036, -12.25], [4.61, 7.586, -12.177], [1.998, 2.03, -10.296], [2.103, 6.252, -10.278], [6.25, 2.672, -10.144], [6.27, 5.657, -10.112], [4.115, 2.119, -8.665], [4.162, 6.254, -8.611], [0.045, 6.209, -8.602], [8.302, 2.075, -8.602], [-0.01, -0.01, -7.259], [0.037, 4.146, -7.225], [4.165, 8.353, -7.282], [4.124, 4.165, -7.255], [6.229, 0.002, -5.913], [6.231, 4.155, -5.922], [2.083, 0.003, -5.921], [2.088, 4.154, -5.875], [6.233, 6.233, -4.298], [6.233, 2.078, -4.298], [2.078, 6.233, -4.298], [2.078, 2.078, -4.298], [0.0, 6.233, -2.695], [0.0, 2.078, -2.695], [4.156, 6.233, -2.695], [4.156, 2.078, -2.695], [0.0, 0.0, -1.348], [0.0, 4.156, -1.348], [4.156, 8.311, -1.348], [4.156, 4.156, -1.348], [6.233, 0.0, 0.0], [6.233, 4.156, 0.0], [2.078, 0.0, 0.0], [2.078, 4.156, 0.0], [6.233, 6.233, 1.603], [6.233, 2.078, 1.603], [2.078, 6.233, 1.603], [2.078, 2.078, 1.603], [0.0, 6.233, 3.206], [0.0, 2.078, 3.206], [4.156, 6.233, 3.206], [4.156, 2.078, 3.206], [0.0, 0.0, 4.554], [0.0, 4.156, 4.554], [4.156, 8.311, 4.554], [4.156, 4.156, 4.554], [6.23, -0.013, 5.904], [6.232, 4.155, 5.9], [2.079, -0.009, 5.899], [2.08, 4.156, 5.906], [6.207, 2.073, 7.496], [2.096, 2.069, 7.499], [6.246, 6.222, 7.519], [2.059, 6.235, 7.516], [8.306, 2.064, 9.064], [4.153, 6.228, 9.111], [8.31, 6.23, 9.153], [4.154, 2.066, 9.144], [0.003, 4.097, 10.44], [8.305, 0.041, 10.462], [4.115, 4.169, 10.468], [4.192, 8.279, 10.483], [6.219, 4.133, 11.784], [2.091, -0.008, 11.804], [2.048, 4.114, 11.853], [6.256, 8.308, 11.877], [1.493, 6.247, 13.325], [6.772, 6.157, 13.367], [6.093, 2.128, 13.466], [2.209, 2.009, 13.475], [4.156, 2.178, 15.464], [7.492, 3.784, 15.539], [0.806, 0.566, 15.554], [0.003, 6.327, 15.592], [5.751, 7.186, 15.664], [2.564, 5.498, 15.678], [5.026, 4.675, 15.737], [3.282, 8.005, 15.756], [1.669, 3.034, 15.843], [6.645, 1.33, 15.879], [6.692, 5.491, 17.494], [1.615, 7.182, 17.498], [0.799, 4.694, 17.504], [7.512, 7.968, 17.507], [5.795, 3.028, 17.522], [2.51, 1.349, 17.523], [3.369, 3.821, 17.529], [4.943, 0.537, 17.537], [0.001, 2.19, 17.556], [4.161, 6.34, 17.562], [4.991, 4.684, 19.418], [2.485, 5.507, 19.399], [1.664, 3.018, 19.4], [7.474, 3.847, 19.424], [6.649, 1.349, 19.396], [4.156, 2.182, 19.43], [3.319, 7.997, 19.42], [0.836, 0.522, 19.42], [0.0, 6.338, 19.405], [5.831, 7.171, 19.405], [4.157, 6.345, 21.292], [3.318, 3.851, 21.3], [0.835, 4.681, 21.295], [0.003, 2.18, 21.294], [5.813, 3.013, 21.299], [4.989, 0.515, 21.306], [2.498, 1.356, 21.309], [1.661, 7.169, 21.296], [7.476, 7.999, 21.303], [6.648, 5.515, 21.303], [4.985, 4.683, 23.182], [2.494, 5.522, 23.177], [1.662, 3.014, 23.191], [7.481, 3.843, 23.167], [6.649, 1.357, 23.176], [4.158, 2.196, 23.198], [3.334, 7.999, 23.201], [0.832, 0.515, 23.177], [-0.004, 6.338, 23.199], [5.818, 7.162, 23.202]]}, "structure_relaxed_in_r2scan": {"lattice_angstrom": [[8.311, 0.0, 0.0], [0.0, 8.311, 0.0], [-1.3, 0.465, 39.624]], "species": ["Cu", "Cu", "Cu", "Cu", "Cu", "Cu", "Cu", "Cu", "Cu", "Cu", "Cu", "Cu", "Cu", "Au", "Au", "Cu", "Au", "Au", "Au", "In", "In", "In", "In", "In", "As", "As", "As", "As", "Al", "Al", "Al", "Al", "As", "As", "As", "As", "In", "In", "In", "In", "As", "As", "As", "As", "Al", "Al", "Al", "Al", "As", "As", "As", "As", "In", "In", "In", "In", "As", "As", "As", "As", "Al", "Al", "Al", "Al", "As", "As", "As", "As", "In", "In", "In", "In", "As", "As", "As", "As", "Al", "Al", "Al", "Al", "As", "As", "As", "As", "In", "In", "In", "In", "Au", "Au", "Au", "Cu", "Au", "Au", "Cu", "Cu", "Cu", "Cu", "Cu", "Cu", "Cu", "Cu", "Cu", "Cu", "Cu", "Cu", "Cu", "Cu", "Cu", "Au", "Cu", "Au", "Cu", "Au", "Cu", "Au", "Cu", "Au", "Cu", "Cu", "Cu", "Cu", "Cu", "Cu", "Cu", "Cu", "Cu", "Cu", "Cu", "Au", "Cu", "Au", "Cu", "Au", "Cu", "Au", "Cu", "Au"], "cartesian_positions_angstrom": [[6.301, 0.07, -14.502], [2.118, 4.186, -14.505], [3.784, 0.859, -14.453], [4.603, 3.405, -14.463], [0.484, 7.552, -14.435], [7.141, 2.634, -14.452], [1.28, 1.675, -14.46], [7.945, 5.032, -14.435], [2.977, 6.717, -14.44], [5.438, 5.827, -14.427], [2.937, 2.482, -12.705], [1.295, 5.832, -12.707], [7.908, 0.943, -12.648], [5.473, 1.794, -12.602], [7.187, 6.748, -12.523], [6.318, 4.254, -12.428], [3.723, 4.94, -12.46], [0.514, 3.383, -12.455], [1.979, 0.034, -12.272], [4.616, 7.589, -12.117], [1.95, 2.022, -10.282], [2.127, 6.26, -10.262], [6.213, 2.672, -10.15], [6.279, 5.686, -10.118], [4.08, 2.113, -8.654], [4.171, 6.241, -8.581], [0.058, 6.216, -8.591], [8.261, 2.073, -8.585], [-0.017, -0.012, -7.248], [0.03, 4.15, -7.222], [4.156, 8.352, -7.273], [4.116, 4.149, -7.238], [6.221, 0.002, -5.9], [6.226, 4.156, -5.91], [2.077, 0.004, -5.909], [2.078, 4.154, -5.863], [6.233, 6.233, -4.298], [6.233, 2.078, -4.298], [2.078, 6.233, -4.298], [2.078, 2.078, -4.298], [0.0, 6.233, -2.695], [0.0, 2.078, -2.695], [4.156, 6.233, -2.695], [4.156, 2.078, -2.695], [0.0, 0.0, -1.348], [0.0, 4.156, -1.348], [4.156, 8.311, -1.348], [4.156, 4.156, -1.348], [6.233, 0.0, 0.0], [6.233, 4.156, 0.0], [2.078, 0.0, 0.0], [2.078, 4.156, 0.0], [6.233, 6.233, 1.603], [6.233, 2.078, 1.603], [2.078, 6.233, 1.603], [2.078, 2.078, 1.603], [0.0, 6.233, 3.206], [0.0, 2.078, 3.206], [4.156, 6.233, 3.206], [4.156, 2.078, 3.206], [0.0, 0.0, 4.554], [0.0, 4.156, 4.554], [4.156, 8.311, 4.554], [4.156, 4.156, 4.554], [6.232, -0.014, 5.902], [6.232, 4.155, 5.899], [2.079, -0.004, 5.896], [2.08, 4.16, 5.906], [6.211, 2.073, 7.484], [2.101, 2.072, 7.489], [6.248, 6.221, 7.508], [2.064, 6.24, 7.505], [8.309, 2.07, 9.039], [4.154, 6.227, 9.087], [8.314, 6.227, 9.126], [4.159, 2.071, 9.116], [0.01, 4.1, 10.426], [8.302, 0.043, 10.43], [4.111, 4.168, 10.45], [4.208, 8.285, 10.455], [6.218, 4.171, 11.749], [2.096, -0.018, 11.751], [2.052, 4.098, 11.831], [6.267, 8.34, 11.845], [1.544, 6.25, 13.318], [6.756, 6.181, 13.365], [6.102, 2.175, 13.442], [2.215, 1.977, 13.455], [4.161, 2.182, 15.47], [7.488, 3.79, 15.539], [0.815, 0.566, 15.551], [0.014, 6.332, 15.562], [5.754, 7.182, 15.663], [2.574, 5.505, 15.679], [5.022, 4.676, 15.695], [3.3, 8.006, 15.698], [1.668, 3.041, 15.801], [6.648, 1.323, 15.829], [6.696, 5.49, 17.493], [1.622, 7.187, 17.5], [0.809, 4.69, 17.514], [7.516, 7.972, 17.506], [5.792, 3.031, 17.524], [2.515, 1.34, 17.52], [3.365, 3.827, 17.53], [4.956, 0.524, 17.545], [0.005, 2.19, 17.556], [4.167, 6.338, 17.577], [4.995, 4.68, 19.423], [2.488, 5.505, 19.435], [1.665, 3.019, 19.398], [7.474, 3.842, 19.447], [6.655, 1.346, 19.394], [4.154, 2.176, 19.443], [3.32, 7.993, 19.43], [0.838, 0.522, 19.45], [0.004, 6.336, 19.409], [5.84, 7.173, 19.436], [4.166, 6.35, 21.345], [3.328, 3.846, 21.329], [0.826, 4.684, 21.324], [0.016, 2.185, 21.344], [5.819, 2.991, 21.334], [4.986, 0.513, 21.338], [2.494, 1.354, 21.357], [1.659, 7.158, 21.342], [7.488, 7.995, 21.347], [6.638, 5.512, 21.34], [4.987, 4.684, 23.256], [2.494, 5.503, 23.234], [1.658, 3.008, 23.259], [7.471, 3.844, 23.226], [6.651, 1.353, 23.241], [4.161, 2.199, 23.252], [3.332, 7.997, 23.272], [0.832, 0.507, 23.255], [-0.002, 6.332, 23.278], [5.822, 7.165, 23.265]]}}], "notes_on_the_results": {"notes": ["the search could add or remove atoms at the chemical potentials given, as if from a reservoir, and the interface energy includes what that gained; had the two crystals been their only source, with pure elements left over or the alloy's proportions shifted, the same cells would give 1.06 J/m², or less if those elements reacted in turn", "along (001) this ordered alloy is a stack of pure planes, and the search tried only three of each face's four endings, so which parent compound's layer meets the contact, and a surplus of up to a plane, may come from that limit or from only a slight preference"]}, "run_times": ["structure search with the learned potential PET-MAD (138 atoms): 664 s on 16 vCPUs (Intel Xeon).", "r²SCAN relaxation in our DFT code (138 atoms): 288 s on 16 vCPUs (AMD EPYC).", "r²SCAN single point in our DFT code (138 atoms): 972 s on 16 vCPUs (AMD EPYC)."]}